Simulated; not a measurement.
{"formula": "TlFeHfS3", "space_group": "Cmcm", "property": "electric field gradients and quadrupole couplings", "method": {"name": "r²SCAN", "program": "dft", "known_error": "In our tests on 74 crystals, none a known magnet or with a U, 83 quadrupole couplings lay typically 10% from the measured ones, but small ones can be far off, and in four salts with nearly degenerate d orbitals Fe's Mössbauer splittings were mostly 1.6 to 3 times too large."}, "notes": ["The gradients are for atoms at rest. Vzz is the tensor's principal value of largest size. A coupling is the size of eQVzz/h, for the isotope's tabulated quadrupole moment Q (Stone, IAEA, INDC(NDS)-0833, 2021). A site's number counts its element's sites in the structure's order.", "Spin–orbit coupling is left out, which can move the gradients at and beside Tl and Hf. In our tests it moved some heavy elements' by next to nothing, and Bi's in Bi₂Se₃ by over half.", "We haven't compared a gradient at Tl with measurement, so the known error doesn't cover it.", "The gradients are those of the magnetic state, whose order, uneven filling of the orbitals or slight distortion can give a site a gradient or an asymmetry that the structure's symmetry forbids. Where it makes a site's atoms differ, the largest is given. An NQR line leaves out the hyperfine field of that order, which would split it.", "The remaining notes are on the crystal's structure and ground state.", "Without a U, r²SCAN can turn an insulating sulfide or selenide with moments into a metal, as r²SCAN did GaV₄S₈ in our tests, though most such metals had no gap in HSE06 either.", "r²SCAN can give a metal moments that are too large, or that the real one lacks, and can choose the wrong order.", "r²SCAN puts the magnetic metals Cr, Fe and Co too low in energy beside many of their compounds, so this crystal's energy above the hull may be too high."], "caution": "Some of these results are doubtful; see the notes after them.", "values": {"sites": {"Tl": {"Vzz_1e21_V_per_m2": -4.84, "asymmetry": 0.05}, "Fe": {"Vzz_1e21_V_per_m2": 3.05, "asymmetry": 0.43}, "Hf": {"Vzz_1e21_V_per_m2": 5.22, "asymmetry": 0.79, "isotope": "177Hf", "quadrupole_coupling_size_MHz": 425, "highest_NQR_line_MHz": 85.0}, "S1": {"Vzz_1e21_V_per_m2": -0.17, "asymmetry": 0.71, "Vzz_axis": "along c", "isotope": "33S", "quadrupole_coupling_size_MHz": 0.29, "highest_NQR_line_MHz": 0.156}, "S2": {"Vzz_1e21_V_per_m2": 1.07, "asymmetry": 0.59, "Vzz_axis": "towards a neighbouring Fe", "isotope": "33S", "quadrupole_coupling_size_MHz": 1.8, "highest_NQR_line_MHz": 0.948}}}, "structure": {"cell": {"a": 3.702, "b": 14.403, "c": 9.713}, "sites": [["Tl", "4c", 0, 0.2563, 0.25], ["Fe", "4c", 0, 0.5355, 0.25], ["Hf", "4a", 0, 0, 0], ["S", "4c", 0, 0.9373, 0.25], ["S", "8f", 0, 0.3801, 0.5498]], "relaxed_in": "r²SCAN", "starting_structure": "a calculated one from the Alexandria database"}, "ground_state": {"method": "r²SCAN", "program": "dft", "energy_above_hull_meV_per_atom": 35, "magnetic_order": "antiferromagnetic", "kind_of_order_is_decided_in_this_method": false}, "notes_on_the_results": {"notes": ["At S1, a coarser mesh of k-points changes the gradient by 6%.", "By Löwdin's projections, S1's p orbital along the axis of Vzz holds 1.56 electrons, and the two across it 1.58 each on average; S2's p orbital along the axis of Vzz holds 1.57 electrons, and the two across it 1.57 each on average. These counts move charge from anions to cations, so they compare only between sites with like neighbours, and to about 0.03 electron. In our tests an imbalance of under 0.2 electron followed the gradient poorly.", "At Tl, Fe and Hf, a coarser mesh of k-points may change the gradient by up to a quarter, or by 0.04 × 10²¹ V/m² where it is small.", "The remaining notes are on the crystal's structure and ground state.", "The magnetic order is undecided, since the lowest states are too close to rank with confidence."]}, "run_times": {"this_property": ["r²SCAN single point with electric field gradients, 2 runs (24 atoms, spin-polarised): 2.5 min (192 k-points) and 4.9 min (390 k-points) on 16 vCPUs (Intel Xeon).", "r²SCAN single point (24 atoms, 270 k-points, spin-polarised): 5.0 min on 16 vCPUs (Intel Xeon).", "Together these used 3.3 vCPU-hours."]}}